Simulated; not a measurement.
{"formula": "GeO2", "space_group": "Ama2", "property": "effective masses", "method": {"name": "r²SCAN without spin–orbit coupling or phonons, as the bare bands' conductivity masses, averaged over each edge's carriers at 300 K", "program": "The DFT code and BoltzTraP2 26.3.1", "known_error": "We have no test on bands as narrow as its holes', whose masses depend strongly on the functional, and whose real carriers often hop as small polarons, while in our tests the electrons' masses of 12 semiconductors were 8% off HSE06's."}, "notes": ["A carrier's mass is the harmonic mean over directions.", "The distance to the next band is the least at one k-point, among the states within 0.1 eV of the edge.", "A density-of-states mass gives the effective density of states at 300 K, and can lie under the conductivity mass where a band isn't parabolic.", "Coordinates of k are in the reciprocal axes of the conventional cell.", "The remaining notes are on the crystal's structure and ground state.", "The gap in r²SCAN is typically 20 to 30% too narrow, by our tests."], "values": {"electron_mass_mₑ": 0.5, "electron_masses_by_direction_mₑ": {"along a": 0.49, "along b": 0.49, "along c": 0.53}, "electron_density_of_states_mass_mₑ": 0.49, "effective_density_of_conduction_states_at_300_K_per_cm3": 8.7e+18, "conduction_bottom_at": "Γ", "distance_to_the_next_conduction_band_eV": 1.63, "hole_mass_mₑ": 12, "hole_masses_by_direction_mₑ": {"along a": 9.9, "along b": 13, "along c": 16}, "hole_density_of_states_mass_mₑ": 9.3, "effective_density_of_valence_states_at_300_K_per_cm3": 7.2e+20, "valence_top_at": "zone-boundary point k = (0, 1, 0)", "distance_to_the_next_valence_band_eV": 0.0}, "structure": {"cell": {"a": 8.597, "b": 8.957, "c": 5.077}, "sites": [["Ge", "8c", 0.0637, 0.1642, 0], ["O", "4a", 0, 0, 0.1516], ["O", "4b", 0.25, 0.1524, 0.8664], ["O", "8c", 0.0639, 0.3032, 0.2396]], "relaxed_in": "r²SCAN", "starting_structure": "a calculated one from the Alexandria database"}, "ground_state": {"method": "r²SCAN", "program": "dft", "energy_above_hull_meV_per_atom": 80, "magnetic_order": "none"}, "notes_on_the_results": {"notes": ["The remaining notes are on the crystal's structure and ground state.", "The crystal lies 80 meV per atom above another structure of this formula, one from the Materials Project in space group P4_2/mnm."]}, "run_times": {"this_property": ["r²SCAN single point with band energies, 2 runs (12 atoms, 48 k-points): 21 s (bands at 61 k-points) and 23 s (bands at 63 k-points) on 4 vCPUs (AMD EPYC).", "r²SCAN single point with band energies, 3 runs (12 atoms, 48 k-points): from 15 s to 20 s (both of those: bands at 320 k-points) on 16 vCPUs (AMD EPYC), summing to 54 s.", "BoltzTraP2, band interpolation and Boltzmann transport (12 atoms, 7 bands, 251 irreducible k-points): 10 s on 4 vCPUs (AMD EPYC).", "Together these used 18 vCPU-minutes."]}}